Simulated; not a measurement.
{"material": "amorphous Zr₅₁Al₂₈Si₂₁", "nominal_atomic_percent": {"Al": 28.0, "Si": 21.0, "Zr": 51.0}, "how_its_cells_were_made": "The learned potential PET-MAD-S 1.6 cooled 6 melts of about 100 atoms (starting temperature 2400 to 2800 K) at 26 to 31 K/ps, with its pressure corrected to DFT's, to 45% of their starting temperature, and then to 300 K in a few ps. VASP, in r²SCAN at one k-point, without spin, then relaxed each glass's atoms and volume at 0 K. So fast a quench leaves more disorder than a real glass has, and the composition may really crystallise or unmix.", "cells": 6, "density": {"method": "The volume that VASP's r²SCAN gave after the learned potential's quench.", "known_error": "Against 31 measured amorphous metals it was 3% high on average, and its root-mean-square error in a change was 9%.", "g_per_cm3": 5.18}, "resistivity": {"method": "Calculated by the Kubo–Greenwood formula, in r²SCAN without spin, by our plane-wave PAW DFT code, at 500 eV on a shifted 3×3×3 mesh. The formula's delta function is broadened to a half-width of 0.1 eV at 1/e of its height. The cells' conductivities are averaged over the axes and then over the cells. The structure is VASP's relaxed one, with no thermal motion, so the temperature enters only by the Fermi function. Spin–orbit coupling, localisation beyond the cell, and a real sample's impurities, voids and surfaces are left out.", "known_error": "It narrowly missed our bar on 93 measured amorphous metals with under 40% of Mn, Fe and Co. It was about 10% low on average, and the root-mean-square error of the logarithm was 26% (32% among films), against 53% for one constant. By a split made afterwards, the 71 that are based on transition metals give 21% against 28%, with 83% of clearly different pairs in the right order, where our bar is 85%. All ten that measure over 300 µΩ cm came out at 0.4 to 0.7 of that. Only one of the 93 held nitrogen, and none was a boride or phosphide of an early transition metal.", "numerical_tests": "In tests on other cells, a 4×4×4 mesh moved seven resistivities by −2 to +7%. In PBEsol, 200 atoms moved three glasses' by about 1%, and raised a better conductor's by 19%. Our own sum on VASP's matrix elements agreed within 3% in three cells, in r²SCAN and PBEsol.", "cautions": ["Some of these results are doubtful; see the notes after them."], "at_300_k_microohm_cm": 226.0, "its_standard_error_over_the_cells": 5.0, "by_cell_microohm_cm": {"1": 220.0, "2": 211.0, "3": 240.0, "4": 231.0, "5": 220.0, "6": 238.0}, "at_other_broadenings_microohm_cm": {"0.05 eV": 234.0, "0.2 eV": 216.0, "0.4 eV": 205.0}, "notes_on_the_results": {"cautions": ["In cells 3, 5 and 6, the program found no broadening at which the conductivity is level at 300 K.", "The ten checked alloys that were calculated at over 200 µΩ cm came out at 0.5 to 1.4 of their measured values, and mostly too low."]}}, "thermal_conductivity": {"method": "The electrons' part is from the same Kubo–Greenwood sums, in r²SCAN without spin, by our plane-wave PAW DFT code. The vibrations' part is by the harmonic theory of Allen and Feldman, in r²SCAN without spin, by our plane-wave PAW DFT code. That relaxed the atoms of cells 1 and 2 again, and found the force constants by perturbation theory, at 500 eV and Γ with the levels smeared by 0.2 eV. They were interpolated to 4×4×4 wavevectors, and the theory's delta function was given a standard deviation of 0.63 to 0.64 meV. The structure is frozen at every temperature. Anharmonicity and the long free paths of sound waves are left out.", "known_error": "It failed our check on 17 totals from laboratories, with a root-mean-square error of the logarithm of 44%, against 42% for a guess from one resistivity for all. Without one paper's three Fe–Sn films, whose values are indirect, those are 27 and 39%. By a split made afterwards, the seven non-magnetic ones, all bulk glasses of Zr or Pd, give 9 and 15%, but are too few to judge by. The electrons' part has the resistivity's error. In five non-magnetic glasses the vibrations' part was 0.4 to 0.8 of what the measured total leaves after the Wiedemann–Franz law. Only room temperature was compared.", "total_at_300_k_w_per_m_k": 3.86, "electrons_part_at_300_k_w_per_m_k": 3.33, "their_lorenz_number_v2_per_k2": 2.52e-08, "vibrations_part_at_300_k_w_per_m_k": 0.53, "total_by_temperature_w_per_m_k": {"100 K": 1.48, "150 K": 2.1, "200 K": 2.69, "250 K": 3.27, "300 K": 3.86, "400 K": 5.06, "500 K": 6.26, "600 K": 7.48}}, "thermopower": {"method": "The same Kubo–Greenwood sums, in r²SCAN without spin, by our plane-wave PAW DFT code.", "known_error": "It isn't converged in the mesh or the broadening, and halving or doubling that flipped its sign in about a third of 270 alloys. In three papers' nine glasses, eight of them based on Ca or Ga, its sign was right, and its root-mean-square error was 4 µV/K, against 6 for guessing zero. It didn't follow their changes with composition.", "at_300_k_microvolt_per_k": -1.8, "its_standard_error_over_the_cells": 0.6, "at_other_broadenings_microvolt_per_k": {"0.05 eV": -0.3, "0.2 eV": 0.1}}, "density_of_states": {"method": "Our sums over the same levels, in r²SCAN without spin, by our plane-wave PAW DFT code, each broadened by exp(−x²/s²) with s = 0.15 eV, and counting both spins.", "known_error": "It wasn't checked against measurements. A measured Sommerfeld coefficient is larger than the bare one, by the electrons' coupling to vibrations and spins.", "at_the_fermi_level_per_ev_and_atom": 0.59, "bare_sommerfeld_coefficient_mj_per_k2_and_mole_of_atoms": 1.4, "by_depth_below_the_fermi_level_per_ev_and_atom": {"0.5 eV": 0.78, "1 eV": 0.8, "1.5 eV": 0.73, "2 eV": 0.7, "2.5 eV": 0.66, "3 eV": 0.55, "3.5 eV": 0.45, "4 eV": 0.37, "4.5 eV": 0.27, "5 eV": 0.23, "5.5 eV": 0.21, "6 eV": 0.18, "6.5 eV": 0.13, "7 eV": 0.15, "7.5 eV": 0.15, "8 eV": 0.18}}, "thermodynamics": {"method": "Our harmonic sums over the modes of cells 1 and 2, in r²SCAN without spin, by our plane-wave PAW DFT code, at constant volume and with no part for electrons or spins.", "known_error": "They weren't checked against measurements. They leave out anharmonicity, expansion, the glass transition and the configurational entropy.", "heat_capacity_j_per_g_k": {"100 K": 0.219, "150 K": 0.297, "200 K": 0.339, "250 K": 0.363, "300 K": 0.378, "400 K": 0.394, "500 K": 0.401, "600 K": 0.406}, "vibrational_entropy_at_300_k_j_per_k_and_mole_of_atoms": 29.2, "zero_point_energy_mev_per_atom": 38.8}, "run_times": ["r²SCAN ground state and Kubo–Greenwood sums in our DFT code, 6 runs (100 atoms): 142 to 202 s each on 16 vCPUs (AMD EPYC).", "r²SCAN relaxation, perturbation theory and Allen–Feldman sums in our DFT code, 2 runs (100 atoms): 509 to 559 s each on 16 vCPUs (AMD EPYC)."]}